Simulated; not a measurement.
{"formula": "NiRu2Ir9", "space_group": "P4/mmm", "property": "plasma frequency and Fermi velocity", "method": {"name": "r²SCAN", "program": "The DFT code and BoltzTraP2 26.3.1", "known_error": "In our tests on 28 metals, its plasma frequencies missed the measured ones by 13% in the median and were mostly too high, most of all in the magnets Fe and FeSn, at 1.7 and 2.6 times the measured."}, "notes": ["BoltzTraP2 interpolated the bands from 315 irreducible k-points. The sums over the Fermi surface are at 300 K, without spin–orbit coupling. The plasma frequency is Drude's, unscreened. All electrons are taken to have one mean free path λ, which isn't calculated. Correlations that make electrons heavier are left out.", "These are the figures of the magnetic order that is given, and can change much with that order."], "caution": "The crystal's structure or ground state is in some doubt; see the notes after the results.", "values": {"plasma_frequency_eV": 6.28, "rms_fermi_velocity_1e5_m_per_s": 4.85, "resistivity_times_mean_free_path_1e-16_ohm_m2": 6.73, "lowest_plasma_frequency_eV": 4.36, "highest_plasma_frequency_eV": 7.04, "resistivity_times_mean_free_path_along_best_axis_1e-16_ohm_m2": 5.48, "resistivity_times_mean_free_path_along_worst_axis_1e-16_ohm_m2": 12.4, "spin_polarisation_of_current_percent": -12}, "structure": {"cell": {"a": 3.809, "c": 11.442}, "sites": [["Ni", "1a", 0, 0, 0], ["Ru", "2g", 0, 0, 0.3275], ["Ir", "1c", 0.5, 0.5, 0], ["Ir", "2e", 0, 0.5, 0.5], ["Ir", "2h", 0.5, 0.5, 0.3341], ["Ir", "4i", 0, 0.5, 0.166]], "relaxed_in": "r²SCAN", "starting_structure": "a calculated one from the Alexandria database"}, "ground_state": {"method": "r²SCAN", "program": "dft", "energy_above_hull_meV_per_atom": 14, "magnetic_order": "ferromagnetic", "kind_of_order_is_decided_in_this_method": false}, "notes_on_the_results": {"notes": ["The plasma frequency is 7.04 eV in the ab plane and 4.36 along c, with a root mean square of 6.28.", "The resistivity times λ is 5.48 × 10⁻¹⁶ Ω m² in the ab plane and 12.4 along c, with a harmonic mean of 6.73.", "The mean plasma frequency is 4.17 eV for the majority spin and 4.69 eV for the minority spin, which add in squares. In these sums the two spins have 0.51 and 0.38 states per eV and atom, with root-mean-square velocities of 4.26 and 5.53 × 10⁵ m/s. With one relaxation time, the current's spin polarisation is 12%, in favour of the minority spin.", "The remaining notes are on the crystal's structure and ground state.", "The magnetic order is undecided, since the lowest states are too close to rank with confidence. DFT often gives a metal weak moments that the real one lacks, so this one's may not be real."]}, "run_times": {"this_property": ["r²SCAN single point with band energies, 5 runs (12 atoms, 486 k-points, spin-polarised): from 15 s (bands at 126 k-points) to 80 s (bands at 320 k-points) on 16 vCPUs, summing to 3.5 min.", "BoltzTraP2, band interpolation and Boltzmann transport, 3 runs (12 atoms): from 13 s (34 bands, 56 irreducible k-points) to 19 s (33 bands, 315 irreducible k-points) on 4 vCPUs (AMD EPYC), summing to 46 s.", "Together these used 58 vCPU-minutes."]}}